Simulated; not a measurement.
{"formula": "Zn4Mn5Te3O18", "space_group": "C2/c", "property": "electric field gradients and quadrupole couplings", "method": {"name": "r²SCAN+U (U = 1.7 eV on Mn)", "program": "dft", "known_error": "In our tests on 74 crystals, none a known magnet or with a U, 83 quadrupole couplings lay typically 10% from the measured ones, but small ones can be far off, and in four salts with nearly degenerate d orbitals Fe's Mössbauer splittings were mostly 1.6 to 3 times too large."}, "notes": ["The gradients are for atoms at rest. Vzz is the tensor's principal value of largest size. A coupling is the size of eQVzz/h, for the isotope's tabulated quadrupole moment Q (Stone, IAEA, INDC(NDS)-0833, 2021). A site's number counts its element's sites in the structure's order.", "Spin–orbit coupling is left out, which can move the gradients at and beside Te. In our tests it moved some heavy elements' by next to nothing, and Bi's in Bi₂Se₃ by over half.", "The gradients are those of the magnetic state, whose order, uneven filling of the orbitals or slight distortion can give a site a gradient or an asymmetry that the structure's symmetry forbids. Where it makes a site's atoms differ, the largest is given. An NQR line leaves out the hyperfine field of that order, which would split it.", "The remaining notes are on the crystal's structure and ground state.", "In our tests on oxides of divalent Mn or Ni, the gap in r²SCAN with a U was mostly too narrow, by up to 1.8 eV.", "r²SCAN+U can choose the wrong magnetic order, or give one to a crystal that really has none."], "caution": "Some of these results are doubtful; see the notes after them.", "structure": {"cell": {"a": 15.109, "b": 8.926, "c": 10.547, "beta": 92.43}, "sites": [["Zn", "8f", 0.0271, 0.3513, 0.054], ["Zn", "8f", 0.2037, 0.1445, 0.9257], ["Mn", "4e", 0, 0.8006, 0.25], ["Mn", "8f", 0.1408, 0.1365, 0.253], ["Mn", "8f", 0.1592, 0.2738, 0.5562], ["Te", "4a", 0, 0, 0], ["Te", "8f", 0.1634, 0.4981, 0.3052], ["O", "8f", 0.0715, 0.0294, 0.6519], ["O", "8f", 0.0755, 0.1629, 0.9444], ["O", "8f", 0.0668, 0.159, 0.4242], ["O", "8f", 0.0792, 0.4898, 0.4403], ["O", "8f", 0.1019, 0.3479, 0.2052], ["O", "8f", 0.1016, 0.3455, 0.7172], ["O", "8f", 0.2247, 0.3371, 0.3902], ["O", "8f", 0.2402, 0.3548, 0.8968], ["O", "8f", 0.2517, 0.4869, 0.6745]], "relaxed_in": "r²SCAN+U (U = 1.7 eV on Mn)", "starting_structure": "a calculated one from the Materials Project"}, "values": {"sites": {"Zn1": {"Vzz_1e21_V_per_m2": -2.49, "asymmetry": 0.6, "isotope": "67Zn", "quadrupole_coupling_size_MHz": 7.34, "highest_NQR_line_MHz": 2.07}, "Zn2": {"Vzz_1e21_V_per_m2": -4.9, "asymmetry": 0.6, "isotope": "67Zn", "quadrupole_coupling_size_MHz": 14.5, "highest_NQR_line_MHz": 4.08}, "Mn1": {"Vzz_1e21_V_per_m2": 5.55, "asymmetry": 0.15, "Vzz_axis": "at 89° to its shortest bond (to O)", "isotope": "55Mn", "quadrupole_coupling_size_MHz": 44.3, "highest_NQR_line_MHz": 13.2}, "Mn2": {"Vzz_1e21_V_per_m2": -5.41, "asymmetry": 0.52, "Vzz_axis": "at 16° to its shortest bond (to O)", "isotope": "55Mn", "quadrupole_coupling_size_MHz": 43.2, "highest_NQR_line_MHz": 12.4}, "Mn3": {"Vzz_1e21_V_per_m2": -5.7, "asymmetry": 0.91, "Vzz_axis": "towards a neighbouring O", "isotope": "55Mn", "quadrupole_coupling_size_MHz": 45.5, "highest_NQR_line_MHz": 12.2}, "Te1": {"Vzz_1e21_V_per_m2": 6.77, "asymmetry": 0.74}, "Te2": {"Vzz_1e21_V_per_m2": -6.63, "asymmetry": 0.23}, "O1": {"Vzz_1e21_V_per_m2": 10.8, "asymmetry": 0.4, "isotope": "17O", "quadrupole_coupling_size_MHz": 6.69, "highest_NQR_line_MHz": 1.95}, "O2": {"Vzz_1e21_V_per_m2": 8.01, "asymmetry": 0.66, "isotope": "17O", "quadrupole_coupling_size_MHz": 4.96, "highest_NQR_line_MHz": 1.39}, "O3": {"Vzz_1e21_V_per_m2": 9.16, "asymmetry": 0.39, "isotope": "17O", "quadrupole_coupling_size_MHz": 5.67, "highest_NQR_line_MHz": 1.65}, "O4": {"Vzz_1e21_V_per_m2": 11.3, "asymmetry": 0.48, "isotope": "17O", "quadrupole_coupling_size_MHz": 7.02, "highest_NQR_line_MHz": 2.02}, "O5": {"Vzz_1e21_V_per_m2": 12.0, "asymmetry": 0.47, "isotope": "17O", "quadrupole_coupling_size_MHz": 7.4, "highest_NQR_line_MHz": 2.13}, "O6": {"Vzz_1e21_V_per_m2": 12.4, "asymmetry": 0.33, "isotope": "17O", "quadrupole_coupling_size_MHz": 7.67, "highest_NQR_line_MHz": 2.25}, "O7": {"Vzz_1e21_V_per_m2": 11.8, "asymmetry": 0.17, "isotope": "17O", "quadrupole_coupling_size_MHz": 7.28, "highest_NQR_line_MHz": 2.17}, "O8": {"Vzz_1e21_V_per_m2": 10.4, "asymmetry": 0.25, "isotope": "17O", "quadrupole_coupling_size_MHz": 6.42, "highest_NQR_line_MHz": 1.9}, "O9": {"Vzz_1e21_V_per_m2": 10.3, "asymmetry": 0.37, "isotope": "17O", "quadrupole_coupling_size_MHz": 6.35, "highest_NQR_line_MHz": 1.86}}}, "ground_state": {"method": "r²SCAN+U", "program": "dft", "energy_above_hull_meV_per_atom": 24, "magnetic_order": "antiferromagnetic"}, "notes_on_the_results": {"notes": ["By Löwdin's projections, Mn1's d orbitals hold 5.23 electrons, and dxy + dx²−y² − (dxz + dyz)/2 − dz² is +0.02, with z along the axis of Vzz; Mn2's d orbitals hold 5.22 electrons, and dxy + dx²−y² − (dxz + dyz)/2 − dz² is −0.03, with z along the axis of Vzz; Mn3's d orbitals hold 5.22 electrons, and dxy + dx²−y² − (dxz + dyz)/2 − dz² is −0.03, with z along the axis of Vzz. These counts move charge from anions to cations, so they compare only between sites with like neighbours, and to about 0.03 electron. A positive imbalance makes Vzz more positive, but uneven p orbitals, which aren't counted, often outweigh it.", "Where the asymmetry is near 1, Vzz's sign and axis say little."]}, "run_times": {"this_property": ["r²SCAN+U single point with electric field gradients (60 atoms, 60 k-points, spin-polarised): 4.3 min on 16 vCPUs (AMD EPYC).", "r²SCAN+U single point (60 atoms, 60 k-points, spin-polarised): 5.2 min on 16 vCPUs (AMD EPYC).", "Together these used 2.5 vCPU-hours."]}}